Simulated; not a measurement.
{"formula": "Pd3PtAl3Ge", "space_group": "R3", "property": "orbital make-up of the electronic states", "method": {"name": "r²SCAN, with Löwdin's projections of the states", "program": "our DFT code", "known_error": "In our tests on 61 crystals, our DFT code and VASP agreed within 0.05 eV on a centre and 1 point on a share nine times in ten, but another choice of orbitals often changes a share by 10 to 60% of itself, and typically moves a centre by 0.1 eV, or by 0.3 for an early metal's d and 0.7 for a metal's p."}, "notes": ["Our DFT code projects the states on free atoms' orbitals, made orthogonal by Löwdin's method, and our own script averages over energy, so counts and shares are approximate.", "A shell's centre is the mean energy of the middle 80% of its filled states, over all its element's atoms, and its marks are the means around their 10% and 90% points. Its count includes its share of the bonds, so a formally empty shell has one too.", "Energies are from the Fermi level, and states are counted down to −12 eV, or −17 for Al 3p, Ge 4s and Ge 4p. A shell may have gaps between its marks, so its centre is a mean and needn't be a level. Weight in a distant band can pull a mark far out, and the centre too.", "Densities of states are of both spins, and are converged to about 5%, except beside narrow peaks and in dips. Those at the Fermi level are averaged over about 0.1 eV, so beside a steep edge they take in its tail.", "The rest of the states lies in shells that aren't named, such as most elements' outer s, or in no orbital, as between the atoms. Most metals' empty p shells aren't projected on, so their neighbours' counts and shares take in part of that weight.", "These states are calculated without spin–orbit coupling, which would split Pt 5d."], "values": {"filled_shells": {"Pd 4d": {"electrons_per_atom": 9.3, "centre_eV": -4.36, "lower_mark_eV": -6.4, "upper_mark_eV": -2.6}, "Pt 5d": {"electrons_per_atom": 9.0, "centre_eV": -4.6, "lower_mark_eV": -6.7, "upper_mark_eV": -2.5}, "Al 3p": {"electrons_per_atom": 2.1, "centre_eV": -4.8, "lower_mark_eV": -9.1, "upper_mark_eV": -1.3}, "Ge 4s": {"electrons_per_atom": 1.3, "centre_eV": -9.74, "lower_mark_eV": -11.8, "upper_mark_eV": -2.6}, "Ge 4p": {"electrons_per_atom": 2.8, "centre_eV": -4.88, "lower_mark_eV": -8.2, "upper_mark_eV": -1.3}}, "states_at_the_fermi_level_per_eV_per_atom": 0.22, "mean_states_per_eV_per_atom_in_ranges_from_the_fermi_level": {"−1.5 to 0 eV": 0.23, "−0.3 to 0 eV": 0.17, "0 to 0.3 eV": 0.33, "0 to 1.5 eV": 0.26}, "shares_at_the_fermi_level_percent": {"Al 3p": 33, "Pd 4d": 24, "Ge 4p": 12, "Pt 5d": 10, "Ge 4s": 4, "the rest": 17}, "states_at_the_fermi_level_per_eV_per_atom_of_its_element": {"Pd 4d": 0.14, "Pt 5d": 0.18, "Al 3p": 0.19, "Ge 4s": 0.063, "Ge 4p": 0.21}}, "structure": {"cell": {"a": 6.936, "c": 8.406}, "sites": [["Pd", "9b", 0.0337, 0.77, 0], ["Pt", "3a", 0, 0, 0.5327], ["Al", "9b", 0.1087, 0.4005, 0.4328], ["Ge", "3a", 0, 0, 0.2269]], "relaxed_in": "r²SCAN", "starting_structure": "a calculated one, made by putting other elements into a structure from the Materials Project or the Crystallography Open Database and relaxing it with the learned potential PET-OMat"}, "ground_state": {"method": "r²SCAN", "program": "our DFT code", "energy_above_hull_meV_per_atom": 38, "magnetic_order": "none"}, "notes_on_the_results": {"notes": ["Within 1.5 eV of the Fermi level the density of states, per eV and atom and averaged over about 0.1 eV, is highest (0.46) at the lower end of that range. Within 1.5 eV of the Fermi level it is lowest (0.088) at −0.65 eV."]}, "run_times": {"this_property": ["Our DFT code, r²SCAN single point with density of states (8 atoms, 7×7×7 k-mesh, 14×14×14 k-mesh for the density of states): 35 s on 16 vCPUs (AMD EPYC)."]}}